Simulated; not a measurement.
{"formula": "Hg2TaBr5", "space_group": "I4mm", "property": "spin–orbit splittings at the band edges", "method": {"name": "r²SCAN with spin–orbit coupling", "program": "dft", "known_error": "In our tests on 11 semiconductors with no atom heavier than tellurium, r²SCAN's split-off energies were typically 5% under the measured ones (in Carrier and Wei, arXiv:cond-mat/0403409), while its gaps are usually too narrow, and its spin splittings have had only one test against measurement (Sakano et al., arXiv:1205.3005)."}, "notes": ["The bands, and so the gap, were made self-consistent with spin–orbit coupling, with no atom moved."], "caution": "The crystal's structure or ground state is in some doubt; see the notes after the results.", "values": {"r²SCAN_gap_without_the_coupling_eV": 0.06, "r²SCAN_gap_with_the_coupling_eV": 0.0}, "structure": {"cell": {"a": 9.163, "c": 6.243}, "sites": [["Hg", "4b", 0, 0.5, 0], ["Ta", "2a", 0, 0, 0.2798], ["Br", "2a", 0, 0, 0.6621], ["Br", "8c", 0.1842, 0.1842, 0.1835]], "relaxed_in": "r²SCAN+rVV10", "starting_structure": "a calculated one from the Alexandria database"}, "ground_state": {"method": "r²SCAN+rVV10", "program": "dft", "energy_above_hull_meV_per_atom": 111, "magnetic_order": "none"}, "notes_on_the_results": {"notes": ["With the coupling any gap is under 0.05 eV in this functional, so there are no band edges to tell of.", "HSE06 with the coupling keeps a gap, of 0.10 eV.", "The remaining notes are on the crystal's structure and ground state.", "The crystal's relaxation moved far from the starting structure.", "In r²SCAN+rVV10, a gap as narrow as this crystal's is often half the real one, or less.", "Spin–orbit coupling takes the ground state's density of states at the Fermi level from 0.00 to 0.08 per eV per atom."]}, "run_times": {"this_property": ["r²SCAN single point, 2 runs (8 atoms): 13 s (32 k-points) and 23 s (320 k-points) on 4 vCPUs (Intel Xeon).", "r²SCAN single point with band energies (8 atoms, 180 k-points, bands at 95 k-points): 16 s on 16 vCPUs (Intel Xeon).", "r²SCAN single point with band energies (8 atoms, 180 k-points, bands at 25 k-points): 22 s on 4 vCPUs (Intel Xeon).", "r²SCAN+SOC single point with band energies (8 atoms, 108 k-points, with a search for the band edges over many further k-points): 42 s on 16 vCPUs (Intel Xeon).", "Together these used 19 vCPU-minutes."]}}